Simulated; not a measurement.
{"formula": "Na3VBr6", "space_group": "C2", "property": "band gap", "method": {"name": "HSE06, without phonons or spin–orbit coupling", "program": "dft", "known_error": "In our tests on 44 magnetic insulators of 3d metals, HSE06 missed the measured gap, mostly an edge of absorption, by 0.7 eV on average, and was usually too wide."}, "notes": ["The least direct gap is taken within one spin.", "Excitations within a partly filled d shell can absorb light far below this gap.", "Coordinates of k are in the reciprocal axes of the conventional cell.", "The remaining notes are on the crystal's structure and ground state.", "r²SCAN+U+rVV10 can choose the wrong magnetic order, or give one to a crystal that really has none."], "caution": "The crystal's structure or ground state is in some doubt; see the notes after the results.", "values": {"band_gap_eV": 2.71, "gap_type": "indirect", "valence_top_at": "zone-boundary point k = (0, 1, 0)", "conduction_bottom_at": "Γ", "least_direct_gap_eV": 2.79, "least_direct_gap_at": "zone-boundary point k = (0, 1, 0)", "sizes_of_the_largest_moments_within_atomic_spheres_μB": {"V": 1.86}}, "structure": {"cell": {"a": 7.1, "b": 12.073, "c": 6.946, "beta": 110.69}, "sites": [["Na", "2a", 0, 0, 0], ["Na", "2a", 0, 0.331, 0], ["Na", "2b", 0, 0.8427, 0.5], ["V", "2a", 0, 0.664, 0], ["Br", "4c", 0.2159, 0.6644, 0.7719], ["Br", "4c", 0.2283, 0.813, 0.2319], ["Br", "4c", 0.2299, 0.5143, 0.233]], "relaxed_in": "r²SCAN+U+rVV10 (U = 1 eV on V)", "starting_structure": "a calculated one, made by putting other elements into a structure from the Materials Project or the Crystallography Open Database and relaxing it with the learned potential PET-OMat"}, "ground_state": {"method": "r²SCAN+U+rVV10", "program": "dft", "energy_above_hull_meV_per_atom": 33, "band_gap_eV": 1.4, "magnetic_order": "ferromagnetic", "kind_of_order_is_decided_in_this_method": false}, "notes_on_the_results": {"notes": ["Both edges belong to the majority spin.", "The remaining notes are on the crystal's structure and ground state.", "The magnetic order is undecided, since the lowest states are too close to rank with confidence.", "The gap depends on the order: in r²SCAN+U+rVV10 and on the same k-points, another state, with opposed spins and no net moment, has a gap that is 0.20 eV wider."]}, "run_times": {"this_property": ["HSE06 single point with band energies (10 atoms, 3×3×3 k-mesh, bands at 5 k-points, spin-polarised): 44 s on 16 vCPUs (Intel Xeon)."]}}